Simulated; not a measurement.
{"formula": "Na3MnSb2Se6", "space_group": "C2/m", "property": "orbital make-up of the electronic states", "method": {"name": "r²SCAN, with Löwdin's projections of the states", "program": "our DFT code", "known_error": "In our tests on 61 crystals, our DFT code and VASP agreed within 0.05 eV on a centre and 1 point on a share nine times in ten, but another choice of orbitals often changes a share by 10 to 60% of itself, and typically moves a centre by 0.1 eV, or by 0.3 for an early metal's d and 0.7 for a metal's p."}, "notes": ["Our DFT code projects the states on free atoms' orbitals, made orthogonal by Löwdin's method, and our own script averages over energy, so counts and shares are approximate.", "A shell's centre is the mean energy of the middle 80% of its filled states, over all its element's atoms, and its marks are the means around their 10% and 90% points. Its count includes its share of the bonds, so a formally empty shell has one too.", "Energies are from the Fermi level, and states are counted down to −12 eV, or −17 for Sb 5s, Sb 5p and Se 4p. A shell may have gaps between its marks, so its centre is a mean and needn't be a level. Weight in a distant band can pull a mark far out, and the centre too.", "Densities of states are of both spins, and are converged to about 5%, except beside narrow peaks and in dips. Those at the Fermi level are averaged over about 0.1 eV, so beside a steep edge they take in its tail.", "The rest of the states lies in shells that aren't named, such as most elements' outer s, or in no orbital, as between the atoms. Most metals' empty p shells aren't projected on, so their neighbours' counts and shares take in part of that weight.", "These states are calculated without spin–orbit coupling, which would split Sb 5p and Se 4p.", "The remaining notes are on the crystal's structure and ground state.", "Without a U, r²SCAN can turn an insulating sulfide or selenide with moments into a metal, as r²SCAN did GaV₄S₈ in our tests, though most such metals had no gap in HSE06 either.", "r²SCAN can give a metal moments that are too large, or that the real one lacks, and can choose the wrong order."], "caution": "The crystal's structure or ground state is in some doubt; see the notes after the results.", "structure": {"cell": {"a": 6.95, "b": 12.036, "c": 7.361, "beta": 108.39}, "sites": [["Na", "2a", 0, 0, 0], ["Na", "4g", 0, 0.3255, 0], ["Mn", "2d", 0, 0.5, 0.5], ["Sb", "4h", 0, 0.1658, 0.5], ["Se", "4i", 0.254, 0, 0.7272], ["Se", "8j", 0.2349, 0.3394, 0.7235]], "relaxed_in": "r²SCAN", "starting_structure": "a calculated one from the Alexandria database"}, "values": {"filled_shells": {"Mn 3d": {"electrons_per_atom": 5.3, "centre_eV": -2.85, "lower_mark_eV": -3.8, "upper_mark_eV": -0.9}, "Sb 5s": {"electrons_per_atom": 1.9, "centre_eV": -8.45, "lower_mark_eV": -13.0, "upper_mark_eV": -0.7}, "Sb 5p": {"electrons_per_atom": 2.4, "centre_eV": null, "lower_mark_eV": null, "upper_mark_eV": -2.5}, "Se 4p": {"electrons_per_atom": 4.8, "centre_eV": -2.48, "lower_mark_eV": -4.8, "upper_mark_eV": -0.7}}, "states_at_the_fermi_level_per_eV_per_atom": 0.48, "mean_states_per_eV_per_atom_in_ranges_from_the_fermi_level": {"−1.5 to 0 eV": 0.49, "−0.3 to 0 eV": 0.59, "0 to 0.3 eV": 0.28, "0 to 1.5 eV": 0.056}, "shares_at_the_fermi_level_percent": {"Se 4p": 74, "Sb 5s": 14, "Mn 3d": 7, "Sb 5p": 1, "the rest": 3}, "states_at_the_fermi_level_per_eV_per_atom_of_its_element": {"Mn 3d": 0.43, "Sb 5s": 0.41, "Sb 5p": 0.024, "Se 4p": 0.71}}, "ground_state": {"method": "r²SCAN", "program": "our DFT code", "energy_above_hull_meV_per_atom": 35, "magnetic_order": "ferromagnetic", "kind_of_order_is_decided_in_this_method": false}, "notes_on_the_results": {"notes": ["Part of Sb 5p lies far down, among the s bands, which pull its lower mark down to −11.9 eV, and can pull its centre too, which comes out at −4.63 eV, so neither is given as a value.", "Within 1.5 eV of the Fermi level the density of states, per eV and atom and averaged over about 0.1 eV, is highest (1.09) at the lower end of that range. Within 1.5 eV of the Fermi level it is lowest (0.000) at +1.00 eV.", "The remaining notes are on the crystal's structure and ground state.", "The magnetic order is undecided, since the lowest states are too close to rank with confidence.", "The ground state's Fermi level lies about 0.3 eV below a gap of about 1.4 eV, with 1 hole between them for every 12 atoms."]}, "run_times": {"this_property": ["Our DFT code, r²SCAN single point with density of states (12 atoms, 180 k-points, 1,440-point k-mesh for the density of states, spin-polarised): 3.2 min on 16 vCPUs (Intel Xeon)."]}}